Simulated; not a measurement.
{"formula": "Ba2CuO3", "space_group": "Immm", "property": "barrier to an ion's migration", "of": {"ion": "O", "charge": -2, "mechanism": "vacancy", "path": "the easiest that leads in all three directions"}, "method": {"name": "r²SCAN in a supercell, on paths from nudged elastic bands in the learned potential PET-OMat", "program": "The DFT code, with UPET 0.3.1 and ASE 3.30 for the paths"}, "notes": ["The barrier is the least energy, above the lowest form of one isolated vacancy, at which the hops that were found join into one network in three directions. The energy to make the vacancy, its binding to other defects, and zero-point motion are left out.", "The supercell has 96 atoms and repeats every 11.2 Å, with the crystal's lattice held. The vacancy is made by removing O²⁻, against a uniform background charge, so no polaron goes with it.", "The potential's own values and the size corrections come from structures that the learned potential PET-OMat relaxed and DFT didn't. The potential was trained on PBE, and has no notion of charge.", "Each energy has its own size correction, for the strain between the defect and its periodic copies, which the potential finds in a cell of 288 atoms. By a sum over point charges, the charge's interaction with its copies makes the barrier too high by about 0.4 eV divided by the static permittivity, which wasn't calculated.", "An element's sites are numbered in the order in which the structure lists them.", "Fixed settings of the search for hops, unless a run says otherwise: BFGS relaxes the defect's forms to 0.015 eV/Å or for 150 steps, whichever comes first. A band starts with 5 to 9 images between its ends, and has springs of 1 eV/Å² and the improved tangent. FIRE moves it to 0.3 eV/Å or for 25 steps, and then, with its top image climbing and looser limits for the others, to 0.04 eV/Å or for 80 steps. A band that passes a resting place is split there. A top image that hasn't settled is then moved on its own, by BFGS. A hop is given up if its ends relax to other places, if over 0.12 eV/Å is left on its top image, or if an atom jumps over 2.2 Å between images. In a larger cell BFGS relaxes each form and saddle to 0.01 eV/Å or for 110 steps, with a saddle kept from moving along its band. Any band still running 120 minutes into the search is stopped, and so is any relaxation at 180 minutes.", "Fixed settings of DFT's correction of a hop: it takes up to 10 quasi-Newton steps, which start from the potential's force constants and move no atom over 0.2 Å. They end once the next is predicted to change the energy by under 0.02 eV, or 0.06 after the last that is allowed, and that change is added. A saddle whose first forces reach 0.15 eV/Å (rms) is also tested by a step off it, if any step is left.", "The remaining notes are on the crystal's structure and ground state.", "r²SCAN can choose the wrong magnetic order, or give one to a crystal that really has none."], "caution": "Some of these results are doubtful; see the notes after them.", "structure": {"cell": {"a": 3.802, "b": 4.105, "c": 13.091}, "sites": [["Ba", "4i", 0, 0, 0.3544], ["Cu", "2a", 0, 0, 0], ["O", "2d", 0.5, 0, 0.5], ["O", "4i", 0, 0, 0.1469]], "relaxed_in": "r²SCAN", "starting_structure": "a calculated one from the Materials Project"}, "values": {"barrier_in_all_three_directions_eV": 2.63, "hops_calculated_in_DFT": [{"between": "O2 and O2", "length_Å": 3.89, "saddle_above_the_lowest_form_eV": 2.63}], "neighbours_of_the_moving_ion": {"at_the_limiting_saddle": "3 Ba at 2.31 to 2.66 Å, 1 more Ba at 2.98 Å and 3 O at 3.05 to 3.36 Å", "nearest_other_atom_there": "Cu at 3.66 Å", "nearest_Ba_there_had_they_not_moved": "2.00 to 2.77 Å", "nearest_Ba_when_it_is_on_its_lattice_site": "5 at 2.72 to 2.80 Å"}, "size_correction_in_the_barrier_eV": 0.0, "by_the_learned_potential_alone": {"barrier_in_all_three_directions_eV": 2.76, "energies_along_the_limiting_hop_without_size_correction_eV": [1.22, 1.41, 1.96, 2.48, 2.76, 2.62, 2.09, 1.43, 1.24], "limiting_hop_bows_by_Å": 0.6}}, "ground_state": {"method": "r²SCAN", "program": "dft", "energy_above_hull_meV_per_atom": 0, "magnetic_order": "antiferromagnetic"}, "notes_on_the_results": {"notes": ["As the potential relaxes it, without DFT, the vacancy is lowest at O1. It is 1.19 eV higher at O2.", "The path also needs 1 other kind of hop, with a lower saddle, which this calculation left to the potential.", "The supercell's net moment is 0.0 μB with the vacancy at rest, and 0.0 at the saddle. Each was started from one pattern of spins, and other states of the spins or orbitals, which weren't searched, could shift the barrier.", "On the potential's vacancy and saddle, r²SCAN found forces of 0.28 eV/Å (rms). Relaxing them in r²SCAN moved atoms by up to 0.13 Å. That took 2 steps for the vacancy and 4 steps for the saddle.", "The easiest path, which crosses the crystal along b, takes 1.12 eV, by a calculation that rests partly on structures which only the potential relaxed.", "To the potential this lattice is squeezed, with a mean pressure of 3.0 GPa, which can shift its own values. PET-OMat takes no spins as input, and learned mostly from parallel ones.", "In the supercell the potential has 1.33 eV for the saddle that limits its own easiest path, and on the same structures, with no atom moved, a second potential, MACE-MPA-0, has 1.34 eV.", "The search follows a limited number of forms and hops, and can miss a lower path. Of 12 candidate hops, 9 were followed to a saddle, and 1 of those proved to be several hops in a row.", "The remaining notes are on the crystal's structure and ground state.", "Without a U, the gap in r²SCAN of a compound with moments on an open d shell can be several times too narrow."]}, "run_times": {"this_property": ["The learned potential PET-OMat, relaxations and nudged elastic bands for a vacancy's hops (95 atoms, at least 9 paths, minima and saddles relaxed again with 287 atoms): 21 min on 16 vCPUs (AMD EPYC).", "The learned potential PET-OMat, finite-difference Hessian to precondition DFT's steps, 2 runs (95 atoms): 78 to 96 s each on 4 vCPUs (AMD EPYC).", "r²SCAN single point, 9 runs (95 atoms, 1 k-point, spin-polarised, charged cell): 30 to 53 s each on 16 vCPUs (AMD EPYC), summing to 5.3 min.", "Together these used 7.3 vCPU-hours."]}}